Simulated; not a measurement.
{"formula": "Mg3Pt7", "space_group": "C2/m", "property": "Bader charges", "method": {"name": "r²SCAN, with Bader's analysis of the density", "program": "our DFT code", "known_error": "In our tests on over 100 crystals, our DFT code's and VASP's mean charges of an element differed by 0.01 e in the median, and by about 0.3 e at most, in perchlorates, where our DFT code's match a calculation with all the electrons."}, "notes": ["Sites are numbered by element in the order of the structure's list, and are given only where an element's atoms differ by 0.05 e or more.", "A Bader charge is not an oxidation state: in a salt it's usually smaller, and in an alloy it also counts how the atoms share the space.", "Our own script averages the atoms' charges, and gives any maximum of the density on a bond between two like atoms of a non-metal or metalloid to those atoms.", "Electrons between the atoms, as in an electride, count as an atom's unless the density has a maximum there.", "The values leave out spin–orbit coupling."], "structure": {"cell": {"a": 14.296, "b": 3.956, "c": 5.543, "beta": 102.69}, "sites": [["Mg", "2a", 0, 0, 0], ["Mg", "4i", 0.194, 0, 0.6065], ["Pt", "2c", 0, 0, 0.5], ["Pt", "4i", 0.2017, 0, 0.1051], ["Pt", "4i", 0.3973, 0, 0.6976], ["Pt", "4i", 0.4, 0, 0.1971]], "relaxed_in": "r²SCAN", "starting_structure": "a calculated one from the Alexandria database"}, "values": {"mean_charges_e": {"Mg": 1.65, "Pt": -0.71}, "charges_of_unlike_sites_e": {"Pt1": -0.59, "Pt2": -0.81, "Pt3": -0.81, "Pt4": -0.55}, "mean_basin_volumes_Å3": {"Mg": 5.0, "Pt": 19.7}}, "ground_state": {"method": "r²SCAN", "program": "our DFT code", "energy_above_hull_meV_per_atom": 17, "magnetic_order": "none"}, "run_times": {"this_property": ["Our DFT code, r²SCAN single point with Bader charges (10 atoms, 648 k-points): 18 s on 16 vCPUs (AMD EPYC)."]}}